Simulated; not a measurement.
{"formula": "BaAuAl2Si", "space_group": "I4mm", "property": "electric field gradients and quadrupole couplings", "method": {"name": "r²SCAN", "program": "dft", "known_error": "These runs use's own PAW data, which differ from the ground state's."}, "notes": ["The gradients are for atoms at rest. Vzz is the tensor's principal value of largest size. A coupling is the size of eQVzz/h, for the isotope's tabulated quadrupole moment Q (Stone, IAEA, INDC(NDS)-0833, 2021).", "Spin–orbit coupling is left out, which can move the gradients at and beside Au. In our tests it moved some heavy elements' by next to nothing, and Bi's in Bi₂Se₃ by over half."], "caution": "Some of these results are doubtful; see the notes after them.", "values": {"sites": {"Ba": {"Vzz_1e21_V_per_m2": 6.73, "asymmetry": 0.0, "isotope": "137Ba", "quadrupole_coupling_size_MHz": 38.4, "highest_NQR_line_MHz": 19.2}, "Au": {"Vzz_1e21_V_per_m2": -4.29, "asymmetry": 0.0, "Vzz_axis": "along c (towards a neighbouring Si)", "isotope": "197Au", "quadrupole_coupling_size_MHz": 56.7, "highest_NQR_line_MHz": 28.4}, "Al": {"Vzz_1e21_V_per_m2": 2.09, "asymmetry": 0.64, "isotope": "27Al", "quadrupole_coupling_size_MHz": 7.39, "highest_NQR_line_MHz": 2.08}, "Si": {"Vzz_1e21_V_per_m2": -0.17, "asymmetry": 0.0}}}, "structure": {"cell": {"a": 4.424, "c": 11.142}, "sites": [["Ba", "2a", 0, 0, 0], ["Au", "2a", 0, 0, 0.3629], ["Al", "4b", 0, 0.5, 0.2431], ["Si", "2a", 0, 0, 0.6028]], "relaxed_in": "r²SCAN", "starting_structure": "a guess, made by putting other elements into a known structure and scaling its cell"}, "ground_state": {"method": "r²SCAN", "program": "dft", "energy_above_hull_meV_per_atom": 0, "magnetic_order": "none"}, "notes_on_the_results": {"notes": ["By Löwdin's projections in the DFT code, Au's d orbitals hold 9.54 electrons, and dxy + dx²−y² − (dxz + dyz)/2 − dz² is 0.00, with z along the axis of Vzz. These counts move charge from anions to cations, so they compare only between sites with like neighbours, and to about 0.03 electron. A positive imbalance makes Vzz more positive, but uneven p orbitals, which aren't counted, often outweigh it.", "The gradient at Au is less sure than the known error says. Those of linear gold(I) were 11 to 38% too small, and those of square-planar gold(III) up to 1.9 mm/s off, most of all where the measured one is near zero.", "At Ba, Al and Si, a coarser mesh of k-points may change the gradient by up to a quarter, or by 0.04 × 10²¹ V/m² where it is small."]}, "run_times": {"this_property": ["r²SCAN single point with electric field gradients (5 atoms, 4,000 k-points): 27 s on 4 vCPUs (Intel Xeon).", "r²SCAN single point with electric field gradients on a coarser k-mesh as a check (5 atoms, 1,600 k-points): 26 s on 4 vCPUs (Intel Xeon).", "r²SCAN single point (5 atoms, 864 k-points): 12 s on 4 vCPUs (AMD EPYC).", "Together these used 4.3 vCPU-minutes."]}}